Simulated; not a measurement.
{"formula": "Na2MgGaF7", "space_group": "Imma", "property": "relaxed structure and formation energy", "method": {"name": "r²SCAN", "program": "dft", "known_error": "On oxides and halides in our tests, it missed measured formation enthalpies by 0.07 eV per atom and volumes by 1% on average. Its competing phases and elements may have used any of our builds. Put on one zero, their energies agreed within 0.13 meV per atom in nine of ten, but about one magnetic run in fifty ended in another state."}, "notes": ["A learned potential took the relaxation's first steps, and DFT finished it. No distortion of lower symmetry was looked for, except any that an order of spins or orbitals brings, so the crystal may be unstable against one.", "The hull is built from a list of measured and predicted phases of these elements, in the same method. Most of those were relaxed by a learned potential and then loosely by DFT, which in a few left the potential's cell as it was.", "A label such as Na1 counts that element's sites, in the structure's order.", "The formation energy is relative to bcc Na, hcp Mg, α-Ga and F₂ molecules.", "Our list of phases has no other structure of this formula, so none was compared.", "The relaxed crystal is itself among the listed phases, one from the Materials Project.", "The gap of a halide in r²SCAN is typically 25 to 35% too narrow, by our tests."], "values": {"formation_energy_eV_per_atom": -3.236, "energy_above_hull_meV_per_atom": 0, "cohesive_energy_eV_per_atom": 4.4, "band_gap_eV": 6.94, "gap_is_direct": false, "least_direct_gap_eV": 7.09, "density_g_per_cm3": 3.4, "volume_Å3_per_atom": 12.13, "magnetic_order": "none", "dimensions_of_bonding": 3, "is_polar": false, "nearest_neighbours_Å": {"Ga–F": 1.88, "Mg–F": 1.93, "Na–F": 2.21}, "neighbours": {"Na1": "8 F (2 at 2.21, 4 at 2.51 and 2 at 2.77 Å, the nearest two 180° apart) [NaF₈ hexagonal bipyramid]", "Na2": "8 F (4 at 2.41 and 4 at 2.74 Å)", "Mg": "6 F (2 at 1.93 and 4 at 1.97 Å) [MgF₆ octahedron, angles 85 to 95°]", "Ga": "6 F (4 at 1.88 and 2 at 1.92 Å) [GaF₆ octahedron, angles 85 to 95°]", "F1": "2 Mg at 1.93 Å (135° apart) and 2 Na at 2.77 Å", "F2": "1 Ga at 1.92 Å and 3 Na (1 at 2.21 and 2 at 2.41 Å)", "F3": "1 Ga at 1.88 Å, 1 Mg at 1.97 Å and 2 Na at 2.51 and 2.74 Å"}, "shortest_distances_of_other_pairs_Å": {"Na–Na": 3.56, "Na–Ga": 3.56, "Mg–Mg": 3.56, "Na–Mg": 3.61, "Mg–Ga": 3.61}, "lowest_mixture_of_other_formulas": [{"formula": "Na3GaF6", "space_group": "P2_1/c", "share_of_atoms": 0.455, "formation_energy_eV_per_atom": -3.024, "structure_is_by_analogy": true}, {"formula": "MgF2", "space_group": "P4_2/mnm", "share_of_atoms": 0.273, "formation_energy_eV_per_atom": -3.835, "structure_is_from": "the Materials Project"}, {"formula": "NaGaF4", "space_group": "Pbcn", "share_of_atoms": 0.273, "formation_energy_eV_per_atom": -2.979, "structure_is_by_analogy": true}], "energy_above_that_mixture_meV_per_atom": -3}, "structure": {"cell": {"a": 7.115, "b": 10.151, "c": 7.388}, "sites": [["Na", "4a", 0, 0, 0], ["Na", "4c", 0.25, 0.25, 0.25], ["Mg", "4d", 0.25, 0.25, 0.75], ["Ga", "4b", 0, 0, 0.5], ["F", "4e", 0, 0.25, 0.8503], ["F", "8h", 0, 0.0899, 0.272], ["F", "16j", 0.1952, 0.1153, 0.5663]], "relaxed_in": "r²SCAN", "before_relaxation": {"source": "a calculated one from the Materials Project", "space_group": "Imma", "cell": {"a": 7.234, "b": 10.351, "c": 7.519}, "sites": [["Na", "4a", 0, 0, 0], ["Na", "4c", 0.25, 0.25, 0.25], ["Mg", "4d", 0.25, 0.25, 0.75], ["Ga", "4b", 0, 0, 0.5], ["F", "4e", 0, 0.25, 0.8509], ["F", "8h", 0, 0.0906, 0.2729], ["F", "16j", 0.1948, 0.1149, 0.5673]]}}, "notes_on_the_results": {"notes": ["Through its 8 F, Na1 shares edges with 4 Na, 4 Mg and 2 Ga, and corners with 2 Na and 2 Ga. Through its 8 F, Na2 shares edges with 6 Na, 2 Mg and 4 Ga. Through its 6 F, Mg shares edges with 6 Na, and corners with 2 Mg (Mg–F–Mg 135°) and 4 Ga. Through its 6 F, Ga shares edges with 6 Na, and corners with 2 Na and 4 Mg.", "No moments survive from a start with parallel spins.", "The band gap is indirect, from a point near k = (0.53, 0, 0) to Γ. The least direct gap lies at Γ. Here k is in the reciprocal axes of the conventional cell."]}, "run_times": {"relaxation_and_ground_state": ["The learned potential PET-MAD, first guess at the structure, which DFT may not use (22 atoms): 14 s on 4 vCPUs (AMD EPYC).", "r²SCAN single point, 2 runs (22 atoms): 21 s (45 k-points, spin-polarised) and 28 s (144 k-points) on 4 vCPUs (Intel Xeon).", "r²SCAN relaxation (22 atoms, 45 k-points, 4 steps): 4 s on 16 vCPUs (AMD EPYC).", "r²SCAN single point with band energies (22 atoms, 45 k-points, bands at 55 k-points): 10 s on 16 vCPUs (Intel Xeon).", "r²SCAN single point with band energies (22 atoms, 45 k-points, bands at 11 k-points): 18 s on 4 vCPUs (Intel Xeon).", "Together these used 9.1 vCPU-minutes."]}}